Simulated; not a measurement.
{"property": "adsorption energy", "adsorbate": "EtSH", "adsorbate_name": "ethanethiol", "adsorbate_formula": "C2H6S", "surface": "Cu(100), with half a layer of Cl in fourfold hollows (c(2×2))", "definition": "The energy of the slab with one adsorbate, less those of the relaxed clean slab and the free adsorbate, so that a negative one means binding. It has no zero-point, thermal or spin–orbit term.", "method": "Plane-wave PAW DFT, with a dipole correction and Gaussian smearing of 0.2 eV, extrapolated to none. r²SCAN+rVV10 relaxed the slabs at a cutoff of 570 eV with a shifted 2×2 mesh, and their energies are single points with a shifted 4×4 mesh. rev-vdW-DF2 and vdW-DF2 each relaxed the lowest structure and its references again, with no search of its own (so a looser form may be lower in it) and with the slab scaled to its own lattice, at 510 eV (570 for vdW-DF2). The free adsorbate is in a box, at Γ with 0.01 eV of smearing, relaxed from a conformer that the learned potential OrbMol chose. The DFT code's cutoffs are the middle of a smooth edge, and its single points have its search for lower electronic states. The slab's runs have no spin.", "slab": "The slab was cut from the bulk crystal, with 4 atomic layers. The lowest 2 are held at the bulk's places. Its cell has 64 Cu and 8 Cl, and one adsorbate on one side, which is 0.99 per nm².", "search": "The learned potential PET-MAD with D3 and another learned potential proposed poses from 240 starts and 48 further moves. DFT took a few steps in 10 trials, and went on to relax 4. The search was for the whole molecule, and didn't look for its reactions, whose products may lie much lower. Starts were put in contact, so a barrier may lie between the gas and a structure here.", "known_errors": "This sort of face wasn't checked against measurements. On others r²SCAN+rVV10 mostly bound small adsorbates too strongly, with mean errors of 23% for atoms, radicals and CO on bare metals, 31% for other molecules there and 41% on bare conducting compounds. Against the RPA on its own structures, on Cu, Ru, Mo and TiN, r²SCAN+rVV10 bound molecules more strongly by 0.42 eV on average (44%, in 38 cases), and atoms and radicals by 0.45 eV (12%, in 17). rev-vdW-DF2 did so by 21% and 13%. In 70 random cases, two searches that were at least as thorough as this one differed by over 0.05 eV in five (by up to 1.2 eV, or about 50%), and in a sixth only one of them found a minimum with the molecule whole. So a lower structure is missed in a few per cent or more. In 25 cases, 1.3 to 2 times the area moved the energy by 0.02 eV on average (1%), and 0.19 at most. On ten metallic faces two more held layers moved CO's and O's energies by 0.06 eV on average (2%), and by 0.13 at most.", "adsorption_energy_eV": {"r²SCAN+rVV10": -0.31, "rev-vdW-DF2": -0.29, "vdW-DF2": -0.32}, "agreement": "The 3 functionals agree on the sign. They span 0.03 eV, or 10% of r²SCAN+rVV10's value.", "in_r²SCAN+rVV10": {"geometry": {"about": "A bond here is a distance within 0.4 Å of the sum of two covalent radii, or 0.3 Å with H.", "binding": "No atom of it is within bonding distance of the surface, and it has no ordinary hydrogen bond.", "pair_that_comes_nearest_to_a_bond_ang": {"adsorbate S to surface Cl": 3.58}, "height_of_its_lowest_S_over_the_outermost_Cl_ang": 2.72, "largest_move_in_the_slab_but_for_H_ang": {"Cl": 0.04}, "shortest_distance_to_its_periodic_images_ang": 6.57}, "parts_of_the_energy_eV": {"straining_the_slab": 0.0, "straining_the_adsorbate": 0.0, "joining_the_two_in_those_shapes": -0.31}, "rVV10's_term_within_the_whole_eV": -0.23, "bader_charges_e": {"net_on_the_adsorbate's_atoms": 0.03}, "dipole_of_the_free_adsorbate_debye": 1.72, "work_function_clean_and_covered_eV": [5.36, 5.02], "structure": {"about": "In Å, from the slab's nearest atom, with z along the outward normal.", "cell_ang": [[10.07, 0.0, 0.0], [0.0, 10.07, 0.0], [0.0, 0.0, 28.0]], "adsorbate": ["C -2.23 0.39 2.92", "C -0.85 0.76 3.43", "S -0.17 2.30 2.74", "H -2.56 -0.55 3.37", "H -2.96 1.17 3.17", "H -2.24 0.27 1.83", "H -0.83 0.82 4.51", "H -0.12 0.00 3.13", "H -1.16 3.11 3.17"], "nearest_atoms_of_the_slab": ["Cl 0.00 0.00 0.00", "Cl -2.56 2.55 -0.01", "Cl -2.53 -2.50 0.02", "Cl -5.04 0.01 0.02", "Cu -1.27 1.28 -1.64", "Cl 2.51 2.53 0.01", "Cl -0.02 5.05 0.02", "Cu -1.27 -1.24 -1.64", "Cu -3.79 1.27 -1.64", "Cu -3.79 -1.24 -1.64"]}}, "as_the_other_functionals_relaxed_it": {"rev-vdW-DF2": {"lattice_longer_by_percent": 1.3, "distance_from_its_S_to_Cl_ang": 3.6}, "vdW-DF2": {"lattice_longer_by_percent": 5.4, "distance_from_its_S_to_Cl_ang": 3.66}}, "orbital_levels_from_the_vacuum_eV": {"about": "An empty level within 1.2 eV of the vacuum is left out.", "r²SCAN+rVV10": {"free_adsorbate": {"highest_filled": -5.78}}}, "runs_below": "They are those on the slab with its adsorbate, and any that ran out of memory. The references' had like inputs, and are left out with their warnings. The first steps were stopped after six on purpose, which the DFT code can call a failure.", "run_times": ["relaxations with a learned potential, and not DFT (81 atoms): 28 s on one shared H100.", "search for poses with the learned potential PET-MAD-S 1.6.0 and D3 (81 atoms): 937 s on 16 vCPUs (AMD EPYC).", "r²SCAN+rVV10 first steps from several poses in the DFT code, 3 runs (81 atoms): 659 to 1,356 s each on 8 vCPUs (AMD EPYC).", "r²SCAN+rVV10 relaxation, 4 runs (81 atoms): 124 to 231 s each on 8 vCPUs (AMD EPYC, Intel Xeon).", "r²SCAN+rVV10 single point, 4 runs (81 atoms): 370 to 684 s each on 16 vCPUs (AMD EPYC, Intel Xeon).", "rev-vdW-DF2 relaxation (81 atoms): 122 s on 8 vCPUs (AMD EPYC).", "rev-vdW-DF2 single point (81 atoms): 184 s on 16 vCPUs (Intel Xeon).", "vdW-DF2 relaxation (81 atoms): 683 s on 8 vCPUs (Intel Xeon).", "vdW-DF2 single point (81 atoms): 417 s on 16 vCPUs (Intel Xeon)."]}